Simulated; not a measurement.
{"formula": "YAu", "space_group": "Pnma", "property": "electric field gradients and quadrupole couplings", "method": {"name": "r²SCAN", "program": "dft", "known_error": "These runs use's own PAW data, which differ from the ground state's."}, "notes": ["The gradients are for atoms at rest. Vzz is the tensor's principal value of largest size. A coupling is the size of eQVzz/h, for the isotope's tabulated quadrupole moment Q (Stone, IAEA, INDC(NDS)-0833, 2021).", "Spin–orbit coupling is left out, which can move the gradients at and beside Au. In our tests it moved some heavy elements' by next to nothing, and Bi's in Bi₂Se₃ by over half."], "caution": "Some of these results are doubtful; see the notes after them.", "values": {"sites": {"Y": {"Vzz_1e21_V_per_m2": 4.45, "asymmetry": 0.47}, "Au": {"Vzz_1e21_V_per_m2": 17.9, "asymmetry": 0.81, "Vzz_axis": "at 82° to its shortest bond (to Y)", "isotope": "197Au", "quadrupole_coupling_size_MHz": 237, "highest_NQR_line_MHz": 131}}}, "structure": {"cell": {"a": 7.189, "b": 4.7, "c": 5.638}, "sites": [["Y", "4c", 0.1872, 0.25, 0.1509], ["Au", "4c", 0.0397, 0.25, 0.6558]], "relaxed_in": "r²SCAN", "starting_structure": "a calculated one from the Alexandria database"}, "ground_state": {"method": "r²SCAN", "program": "dft", "energy_above_hull_meV_per_atom": 10, "magnetic_order": "none"}, "notes_on_the_results": {"notes": ["By Löwdin's projections in the DFT code, Au's d orbitals hold 9.58 electrons, and dxy + dx²−y² − (dxz + dyz)/2 − dz² is −0.02, with z along the axis of Vzz. These counts move charge from anions to cations, so they compare only between sites with like neighbours, and to about 0.03 electron. A positive imbalance makes Vzz more positive, but uneven p orbitals, which aren't counted, often outweigh it.", "The gradient at Au is less sure than the known error says. Those of linear gold(I) were 11 to 38% too small, and those of square-planar gold(III) up to 1.9 mm/s off, most of all where the measured one is near zero.", "At Y, a coarser mesh of k-points may change the gradient by up to a quarter, or by 0.04 × 10²¹ V/m² where it is small.", "Where the asymmetry is near 1, Vzz's sign and axis say little.", "The remaining notes are on the crystal's structure and ground state.", "The crystal lies 10 meV per atom above another structure of this formula, one from the Materials Project in space group Cmcm."]}, "run_times": {"this_property": ["r²SCAN single point with electric field gradients (8 atoms, 2,080 k-points): 71 s on 4 vCPUs (Intel Xeon).", "r²SCAN single point with electric field gradients on a coarser k-mesh as a check (8 atoms, 960 k-points): 44 s on 4 vCPUs (Intel Xeon).", "r²SCAN single point (8 atoms, 480 k-points): 64 s on 4 vCPUs (Intel Xeon).", "Together these used 12 vCPU-minutes."]}}